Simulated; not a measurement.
{"formula": "Sr2HgNpS5", "space_group": "Cmc2_1", "property": "refractive index and optical absorption", "method": {"name": "r²SCAN+rVV10 by independent particles, moved to HSE06's gap, without excitons, local fields, phonons or spin–orbit coupling", "program": "dft", "known_error": "We have no test on magnets, and in our tests on 54 other crystals with direct gaps over 1.2 eV, it missed the refractive index measured below the gap by 3% on average."}, "notes": ["In a magnet one shift for all transitions is crude, and those within an ion's own shell, which colour many such crystals, are missing. With Np, spin–orbit coupling could lower the edge by anything from almost nothing to about 1.2 eV, and no value from this spectrum is corrected for that. If p, d or f levels of Hg and Np form a band edge, spin–orbit coupling mixes them, which can brighten a weak or forbidden transition, though not one that parity forbids, and can shrink the spread between polarisations. r²SCAN+rVV10 misplaces the f levels of Np, so the transitions from or to them are unreliable.", "Spin–orbit coupling, which is left out, splits a partly filled f shell, and may change the gap and this spectrum markedly.", "The onsets share the error of HSE06's gap. We have no test on such magnets, and in our tests on four magnetic dioxides of actinides HSE06 missed the measured gap by 0.3 eV on average.", "Coordinates of k are in the reciprocal axes of the conventional cell.", "The remaining notes are on the crystal's structure and ground state.", "A partly filled 5f shell has several states in r²SCAN, and a calculation can end in one that is up to 0.1 eV per atom above the lowest, with another gap and another ranking of the magnetic orders.", "The ground state's moments on neptunium are the spins alone, without the orbital moments that spin–orbit coupling brings. The real moments on neptunium, and their order, may be quite different, or they may vanish.", "r²SCAN puts the filled 5f levels of neptunium too high and the empty ones too low, so the real gap may be much wider than r²SCAN's.", "r²SCAN+rVV10 can choose the wrong magnetic order, or give one to a crystal that really has none."], "caution": "The crystal's structure or ground state is in some doubt; see the notes after the results.", "structure": {"cell": {"a": 4.062, "b": 17.418, "c": 12.457}, "sites": [["Sr", "4a", 0, 0.1093, 0], ["Sr", "4a", 0, 0.1263, 0.3733], ["Hg", "4a", 0, 0.4626, 0.2327], ["Np", "4a", 0, 0.2086, 0.6713], ["S", "4a", 0, 0.0578, 0.6181], ["S", "4a", 0, 0.2855, 0.0259], ["S", "4a", 0, 0.3023, 0.318], ["S", "4a", 0, 0.3598, 0.6816], ["S", "4a", 0, 0.496, 0.9178]], "relaxed_in": "r²SCAN+rVV10", "starting_structure": "a calculated one from the Alexandria database"}, "values": {"refractive_index_at_long_wavelengths": 2.45, "electronic_permittivity": 5.99, "refractive_index_at_589_nm": 2.64, "refractive_index_at_589_nm_by_polarisation": {"along a": 2.72, "along b": 2.6, "along c": 2.61}, "birefringence_at_long_wavelengths": 0.068, "birefringence_at_589_nm": 0.116, "abbe_number": null, "onset_of_direct_absorption_at_1_per_μm_eV": 2.36, "onset_above_band_gap_eV": 0.5, "onset_of_direct_absorption_at_10_per_μm_eV": 3.17, "direct_absorption_at_589_nm_per_μm": 0, "efficiency_of_an_ideal_solar_cell_0.5_μm_thick_by_direct_absorption_percent": 11.9}, "ground_state": {"method": "r²SCAN+rVV10", "program": "dft", "energy_above_hull_meV_per_atom": 16, "magnetic_order": "ferromagnetic", "kind_of_order_is_decided_in_this_method": false}, "notes_on_the_results": {"notes": ["Every transition is moved up by 1.09 eV, which makes the least direct gap 2.19 eV, as in HSE06. The band gap in HSE06 is 1.86 eV, and without phonons nothing is absorbed between the two.", "The transition across r²SCAN+rVV10's least direct gap, at a point near k = (0.44, 0, 0), is forbidden or nearly so: its Kane energy 2|p|²/m is under 0.01 eV. The first transition at that point whose mean Kane energy is 1 eV or more lies 2.19 eV higher.", "Some polarisation reaches 1 per μm at 2.34 eV, and at 2.45 eV all of them do, a spread of 0.11 eV. By axis, it is first reached at 2.36 eV along a, 2.45 eV along b and 2.34 eV along c.", "The mean index rises by 0.2403 from 656 to 486 nm, for an Abbe number of 6.8, which doesn't count, since the crystal absorbs at or near those wavelengths.", "Sunlight (AM1.5G) offers 17.9 mA/cm² above the band gap of 1.86 eV, of which a film 500 nm thick on a mirror, with no reflection at its front, absorbs 8.4 by direct transitions. With only the radiative loss of a perfect absorber with that gap, a film's efficiency would be 11.9%. With so indirect a gap a real film also absorbs with a phonon's help, as silicon does, and could be far more efficient.", "The remaining notes are on the crystal's structure and ground state.", "The magnetic order is undecided, since the lowest states are too close to rank with confidence.", "The gap depends on the order: in r²SCAN+rVV10 and on the same k-points, another state, with opposed spins and no net moment, has a gap that is 0.07 eV wider."]}, "run_times": {"this_property": ["HSE06 single point with band energies, 2 runs (18 atoms, 20 k-points, bands at 7 k-points, spin-polarised): 10 to 21 min each on 16 vCPUs (Intel Xeon).", "PBEsol+U single point, 2 runs (18 atoms, 10 k-points, spin-polarised): 42 to 88 s each on 4 vCPUs (Intel Xeon).", "PBEsol+U search for the lowest filling of the orbitals (18 atoms, 10 k-points, spin-polarised, light settings): 9.1 min on 4 vCPUs (Intel Xeon).", "r²SCAN+rVV10 single point with independent-particle optics, 2 runs (18 atoms, 108 k-points, spin-polarised): 6.5 min (1 k-point for the optics, 71 empty bands) and 25 min (125 empty bands, k·p interpolation between the k-points) on 16 vCPUs (Intel Xeon).", "Together these used 18 vCPU-hours."]}}